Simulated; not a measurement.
{"formula": "N3S3F3", "space_group": "R-3", "property": "band gap", "method": {"name": "HSE06, without phonons or spin–orbit coupling, but for the values that name the coupling", "program": "dft", "known_error": "In our tests on crystals of molecules or rare-gas atoms, HSE06's gap was 2 to 4.6 eV narrower than our G₀W₀'s and 3.8 narrower than one measured band gap, though 0.3 above one edge of absorption."}, "notes": ["HSE06's band edges were sought on its k-mesh, at points where the ground state's bands lie at or near their edges, and where its own levels pointed to a narrower gap. So a place that symmetry doesn't fix is usually taken from those bands, and is only rough.", "Coordinates of k are in the reciprocal axes of the conventional cell."], "structure": {"cell": {"a": 10.068, "c": 9.157}, "sites": [["N", "18f", 0.0311, 0.1658, 0.3345], ["S", "18f", 0.0333, 0.1758, 0.6902], ["F", "18f", 0.0345, 0.191, 0.8689]], "relaxed_in": "r²SCAN+rVV10", "starting_structure": "a calculated one from the Materials Project"}, "values": {"band_gap_eV": 5.46, "gap_type": "indirect", "valence_top_at": "zone-boundary point k = (0.5, 0.5, 0)", "conduction_bottom_at": "zone-boundary point k = (0, 1, 0.5)", "least_direct_gap_eV": 5.51, "least_direct_gap_at": "near k = (0.83, −0.75, 0.52)", "band_gap_with_spin_orbit_eV": 5.46}, "ground_state": {"method": "r²SCAN+rVV10", "program": "dft", "energy_above_hull_meV_per_atom": 392, "band_gap_eV": 4.35, "magnetic_order": "none"}, "notes_on_the_results": {"notes": ["Spin–orbit coupling doesn't change the gap in r²SCAN on this structure, and so is taken not to change HSE06's."]}, "run_times": {"this_property": ["HSE06 single point with band energies (18 atoms, 3×3×3 k-mesh, bands at 4 k-points): 30 s on 16 vCPUs (Intel Xeon).", "r²SCAN single point, 2 runs (18 atoms): 12 s (54 k-points) and 15 s (160 k-points) on 4 vCPUs (Intel Xeon).", "r²SCAN single point with band energies (18 atoms, 54 k-points, bands at 46 k-points): 13 s on 16 vCPUs (Intel Xeon).", "r²SCAN single point with band energies, 2 runs (18 atoms, 54 k-points): 11 s (bands at 27 k-points) and 11 s (bands at 30 k-points) on 4 vCPUs (Intel Xeon).", "r²SCAN+SOC single point with band energies (18 atoms, 54 k-points, with a search for the band edges over many further k-points): 10 s on 16 vCPUs (Intel Xeon).", "Together these used 17 vCPU-minutes.", "Of these, the runs added for a study of the band edges with spin–orbit coupling (methods run: r²SCAN, r²SCAN+SOC) used 9.4 vCPU-minutes.", "A calculation may also rest on runs that weren't added for it."]}}